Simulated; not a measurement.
{"title": "Selective deposition: the packing of a layer of aniline on Cu₂O(100) with 5.6 bridging OH per nm² (a model of copper's native oxide)", "series": [{"series": "Selective deposition: a layer of aniline on each surface", "what_changes": "the surface"}, {"series": "Selective deposition: a layer of each inhibitor on Cu₂O(100) with 5.6 bridging OH per nm² (a model of copper's native oxide)", "what_changes": "the inhibitor"}], "layer": "a layer of C₆H₆N from aniline, held by N–Cu bonds, in place of some of the face's OH", "equation": "aniline + OH* → C₆H₆N* + H₂O", "notation": "A star marks what is bound to the surface.", "method": {"slab": "The slab was cut from the bulk crystal, with 4 planes of Cu, and an H on each outer O of both sides, so that every Cu is Cu(I) with two bonds. The whole slab was relaxed, and its lower half then held. Three anneals of 1.5 ps from 550 K in r²SCAN+rVV10 found no lower form. For this record DFT relaxed all but the 56 held atoms of the slab's 120 (Cu₆₄H₁₆O₄₀), in a periodic cell of 11.96 by 11.96 Å at 90° (1.43 nm²) that is 30 Å high.", "dft": "Plane-wave PAW DFT in our DFT code, with a cutoff of 540 eV (around which the plane waves fade out), the Γ point alone, Gaussian smearing of 0.01 eV and a dipole correction. Each gas is one molecule in a box, at the same cutoff. Structures were converged on r²SCAN+rVV10's own forces, nearly always to 0.04 eV/Å, and to 0.1 unless a doubt says otherwise, by our optimiser, in which a learned potential only chooses the next point. Each energy is then a single point with a search for lower electronic states, magnetic ones included. The values in HSE06-D3(BJ), optB88-vdW and rev-vdW-DF2 are such single points on r²SCAN+rVV10's structures, and not those methods' own minima or saddles. VASP 6.6.1 repeated r²SCAN+rVV10's single points, with its own PAW datasets and a cutoff of 600 eV.", "form": "Its form is the product of a first reaction on the clean face: condensation of its N–H with the face's O–H group.", "search": "Molecules were added one at a time, from 549 starts in all, which the potential PET-MAD (PET-MAD-S 1.6, learned from r²SCAN without spin), with D3(BJ) added, relaxed and ranked. In that search each took the lowest site that was left, and the earlier ones kept theirs, though DFT may have preferred other sites at each coverage. The best were also annealed from 450 K with a second learned potential. At each listed coverage DFT took a few steps from the best few of each search, and relaxed the lowest. A lower packing may exist."}, "known_errors": ["This method's transition states missed our check against measurements: r²SCAN+rVV10 put 18 of 19, mostly of small molecules on silicon and metals, lower against the gas than experiments do, and was off by 0.38 eV on average (76% of their mean size, or 3.7 decades in a rate at 250 °C), and rev-vdW-DF2 by 0.30 eV (59%). A second check judged r²SCAN+rVV10's mean errors by pass marks that we fixed beforehand. Its measurements are mostly of small molecules, and its desorptions mostly of weakly bound ones, near 200 K. The 55 free-energy barriers to desorption from metals were 22% off, mostly too high, which passes, but is no better than guessing one value for all (rev-vdW-DF2 was 30% off, mostly too low, and misses). Without Au and Ag r²SCAN+rVV10's error is 32%, which would miss. The 31 on bare oxides and graphite were 18% off, which passes (rev-vdW-DF2 was 29% off, and misses). The 20 prefactors of desorption were 1.5 decades off, mostly too high, which only just passes, but is no better than guessing one value for all. The 16 free-energy barriers to a first reaction on metals were 26% off, mostly too low, which misses (rev-vdW-DF2 was 26% off, mostly too low, and misses). The 14 free-energy barriers to a layer's decomposition on metals were 51% off, mostly too high, which misses, and is no better than guessing one value for all (rev-vdW-DF2 was 50% off, and misses). The worst was four times too high, in a perfect layer that left its fragments no free site, and 3 more layers gave no value. The 10 chances that a precursor reacts at a collision were 4.2 decades off, too high in 8, which misses, and is no better than guessing one value for all (rev-vdW-DF2 was 4.0 decades off, too high in 8, and misses). About half of those references are our estimates from the dose that saturates a face, whereas the calculation is for its best site. The 12 chances that H₂ or CH₄ reacts at a collision with a metal were 1.6 decades off, too high in 12, which passes (rev-vdW-DF2 was 1.0 decades off, too high in 10, and passes). The 43 full layers' densities were 27% off, which misses. On metals the outcome was right for 42 of 43 molecules that react on heating, and 18 of 27 that leave whole, which misses. Another 5 of its slowest cases hadn't ended. No rate was checked for a precursor of Mo, Ru or Hf, on a native oxide, or for any precursor on a layer.", "Of 30 random early layers that were searched again, twice as hard and from another seed, 28 (nine on conductors) were compared in r²SCAN+rVV10, as the other two had since been given another form. The full layer's count changed in 10 (36%), by one molecule in seven and by two in three, so its density is rough. At the same coverage the mean energy of adding moved by 0.05 eV on average (4% of its mean size), either way. The first molecule's moved by over 0.1 eV in five, and by 0.69 eV (32%) at most.", "A real native oxide is disordered, can have Cu(II) at its top, and has the metal beneath it. This slab has none of those, and no Cu that lacks a bond.", "Every molecule takes one form, that of the first on the clean face, and counts only if it lies about as close to the face as that. Later reactions, such as further bonds to the face or cross-links, are left out, as are the barriers to adding each molecule. The cell holds a whole number of molecules, so the density comes in steps of 0.70 per nm². A real layer has disorder and gaps that so small a cell can't show.", "Energies are electronic ones, extrapolated to no smearing, with no zero-point, thermal or entropy terms and no spin–orbit coupling. They hold for this slab and coverage, and the slab's size wasn't varied for this case.", "These are calculated steps on ideal slabs, and no forecast of whether or where a film grows, even where the methods agree. A rule that we built on such steps called 22 of 50 published cases of selective deposition rightly (44%), where always saying “no selectivity” gets 25."], "coverages": {"about": "An energy of adding is the equation's, for each molecule that was added since the row before, and is negative where that is favourable. Heights are those of each molecule's top atom above the clean face's four highest heavy atoms. The hidden share and the widest opening (a circle's diameter) are of the molecules' van der Waals spheres, seen from straight above. The spacing is the mean distance to the nearest molecule's foot. Charges are Bader's, for each molecule's largest fragment. All but the energies are r²SCAN+rVV10's.", "in_order": [{"molecules": 0, "per_nm2": 0.0, "protons_on_the_face": {"O–H": 8}, "dipole_e_Å": 0.01, "levels_from_the_vacuum_eV": {"highest_filled": -4.16, "lowest_empty": -3.01}}, {"molecules": 1, "per_nm2": 0.7, "energy_of_adding_eV": {"r²SCAN+rVV10": -0.31, "rev-vdW-DF2": -0.23, "optB88-vdW": -0.31, "HSE06-D3(BJ)": -0.48, "r²SCAN+rVV10 in VASP": -0.34}, "bonds_to_the_face": {"N–Cu": {"for_each_molecule": 2.0, "mean_Å": 1.89}}, "heights_Å": [3.8], "spacing_Å": 12.0, "hidden_share": 0.23, "widest_opening_Å": 10.0, "charge_e": -0.51, "protons_on_the_face": {"O–H": 7}, "dipole_e_Å": 0.06, "levels_from_the_vacuum_eV": {"highest_filled": -4.1, "lowest_empty": -2.94}}, {"molecules": 2, "per_nm2": 1.4, "bonds_to_the_face": {"N–Cu": {"for_each_molecule": 2.0, "mean_Å": 1.89}}, "heights_Å": [3.7, 3.7], "spacing_Å": 6.0, "hidden_share": 0.46, "widest_opening_Å": 6.2, "charge_e": -0.51, "protons_on_the_face": {"O–H": 6}, "dipole_e_Å": 0.14, "levels_from_the_vacuum_eV": {"highest_filled": -3.99, "lowest_empty": -2.83}}, {"molecules": 3, "per_nm2": 2.1, "bonds_to_the_face": {"N–Cu": {"for_each_molecule": 2.0, "mean_Å": 1.89}}, "heights_Å": [3.7, 3.7, 3.8], "spacing_Å": 5.9, "hidden_share": 0.66, "widest_opening_Å": 5.1, "charge_e": -0.51, "protons_on_the_face": {"O–H": 5}, "dipole_e_Å": 0.14, "levels_from_the_vacuum_eV": {"highest_filled": -4.0, "lowest_empty": -2.82}}, {"molecules": 4, "per_nm2": 2.8, "bonds_to_the_face": {"N–Cu": {"for_each_molecule": 2.0, "mean_Å": 1.89}}, "heights_Å": [3.8, 3.8, 3.8, 3.8], "spacing_Å": 6.0, "hidden_share": 0.86, "widest_opening_Å": 1.7, "charge_e": -0.52, "protons_on_the_face": {"O–H": 4}, "dipole_e_Å": 0.16, "levels_from_the_vacuum_eV": {"highest_filled": -3.98, "lowest_empty": -2.79}}, {"molecules": 5, "per_nm2": 3.5, "bonds_to_the_face": {"N–Cu": {"for_each_molecule": 2.0, "mean_Å": 1.89}}, "heights_Å": [3.9, 4.0, 4.7, 5.0, 5.1], "spacing_Å": 4.2, "hidden_share": 0.84, "widest_opening_Å": 2.6, "charge_e": -0.51, "protons_on_the_face": {"O–H": 3}, "dipole_e_Å": 0.07, "levels_from_the_vacuum_eV": {"highest_filled": -4.08, "lowest_empty": -2.89}}, {"molecules": 6, "per_nm2": 4.2, "is": "the full layer", "bonds_to_the_face": {"N–Cu": {"for_each_molecule": 2.0, "mean_Å": 1.89}}, "heights_Å": [4.1, 4.1, 4.8, 4.8, 5.0, 5.0], "spacing_Å": 4.2, "hidden_share": 0.95, "widest_opening_Å": 1.1, "charge_e": -0.51, "protons_on_the_face": {"O–H": 2}, "dipole_e_Å": 0.08, "levels_from_the_vacuum_eV": {"highest_filled": -4.07, "lowest_empty": -2.86}}, {"molecules": 7, "per_nm2": 4.9, "is": "one more than the full layer", "bonds_to_the_face": {"N–Cu": {"for_each_molecule": 2.0, "mean_Å": 1.88}}, "heights_Å": [4.7, 4.8, 4.9, 4.9, 5.0, 5.0, 5.0], "spacing_Å": 4.1, "hidden_share": 0.94, "widest_opening_Å": 1.5, "charge_e": -0.5, "protons_on_the_face": {"O–H": 1}, "dipole_e_Å": 0.07, "levels_from_the_vacuum_eV": {"highest_filled": -4.08, "lowest_empty": -2.87}}]}, "full_layer": {"criterion": "By our own criterion the layer is full once further molecules would each gain over 0.5 eV less than the first, on average. That is the least limit that we use.", "molecules": 6, "per_nm2": 4.2, "count_by_each_method_among_the_listed_coverages": {"r²SCAN+rVV10": 6, "rev-vdW-DF2": 6, "optB88-vdW": 7, "HSE06-D3(BJ)": 6}}, "values": [{"quantity": "the energy of adding the first molecule", "eV": {"r²SCAN+rVV10": -0.31, "rev-vdW-DF2": -0.23, "optB88-vdW": -0.31, "HSE06-D3(BJ)": -0.48, "r²SCAN+rVV10 in VASP": -0.34}, "agreement": "The slab's 4 methods with dispersion agree on the sign, and span 0.25 eV, or 81% of r²SCAN+rVV10's value."}, {"quantity": "the mean energy of adding a molecule, up to the full layer", "eV": {"r²SCAN+rVV10": -0.43, "rev-vdW-DF2": -0.37, "optB88-vdW": -0.49, "HSE06-D3(BJ)": -0.61, "r²SCAN+rVV10 in VASP": -0.45}, "agreement": "The slab's 4 methods with dispersion agree on the sign, and span 0.24 eV, or 56% of r²SCAN+rVV10's value."}], "structure": {"about": "The full layer as r²SCAN+rVV10 relaxed it, in Å, without the hydrogens on carbon. The vacuum lies along +z.", "cell_in_the_plane": [[11.96, 0.0], [0.0, 11.96]], "molecules": ["N 6.57 3.03 15.20; C 5.90 2.92 16.45; C 6.54 3.27 17.64; C 5.91 3.09 18.86; C 4.62 2.57 18.92; C 3.97 2.25 17.74; C 4.59 2.44 16.52; H 7.57 3.13 15.39", "N 6.37 9.11 14.95; C 5.67 9.59 16.10; C 4.43 9.07 16.47; C 3.74 9.57 17.57; C 4.28 10.61 18.31; C 5.52 11.14 17.95; C 6.21 10.64 16.85; H 7.37 9.15 15.15", "N 0.38 9.11 14.95; C -0.32 9.59 16.10; C -1.55 9.07 16.47; C -2.24 9.57 17.57; C -1.70 10.61 18.31; C -0.46 11.14 17.95; C 0.23 10.64 16.86; H 1.39 9.15 15.15", "N 0.58 3.03 15.20; C -0.08 2.93 16.45; C -1.39 2.44 16.52; C -2.01 2.24 17.74; C -1.36 2.57 18.93; C -0.07 3.09 18.86; C 0.56 3.27 17.64; H 1.58 3.14 15.39", "N 9.49 5.90 15.18; C 8.89 5.99 16.46; C 7.59 6.48 16.63; C 7.07 6.69 17.89; C 7.82 6.39 19.03; C 9.10 5.86 18.87; C 9.63 5.66 17.60; H 10.50 5.78 15.32", "N 3.51 5.89 15.18; C 2.91 5.99 16.46; C 3.65 5.66 17.60; C 3.12 5.86 18.87; C 1.84 6.39 19.03; C 1.09 6.69 17.90; C 1.61 6.48 16.63; H 4.52 5.78 15.32"], "atoms_of_the_face_that_they_are_bonded_to": "Cu 3.22 7.24 13.88; Cu 6.11 10.48 13.67; Cu 6.20 4.40 13.95; Cu 9.20 7.24 13.88; Cu 0.13 10.48 13.67; Cu 0.22 4.41 13.95; Cu 3.12 4.56 13.92; Cu 6.02 7.63 13.85; Cu 6.27 1.68 13.92; Cu 9.10 4.56 13.92; Cu 0.04 7.63 13.85; Cu 0.28 1.68 13.92"}, "run_times": ["search for a layer's packing with the learned potential PET-MAD and D3(BJ), 9 runs (133 to 237 atoms): 8 to 675 s each on 32 vCPUs (AMD EPYC, Intel Xeon).", "r²SCAN+rVV10 relaxation in our DFT code, with the learned potential PET-MAD choosing the steps, 3 runs (120 to 175 atoms): 26 to 122 s each on 16 vCPUs (AMD EPYC).", "r²SCAN+rVV10 single point in our DFT code, with a search for lower electronic states, 11 runs (120 to 208 atoms): 153 to 403 s each on 16 vCPUs (AMD EPYC).", "anneals by molecular dynamics, and relaxations with a learned potential, and not DFT, 8 runs (131 to 208 atoms): 34 to 126 s each on one shared H100.", "r²SCAN+rVV10 start of a relaxation in our DFT code, with the learned potential PET-MAD choosing the steps, 40 runs (131 to 208 atoms): 61 to 278 s each on 16 vCPUs (AMD EPYC, Intel Xeon).", "r²SCAN+rVV10 relaxation of a molecule in our DFT code, with the learned potential PET-MAD choosing the steps, 2 runs (3 to 14 atoms): 20 to 21 s each on 8 vCPUs (AMD EPYC).", "r²SCAN+rVV10 single point of a molecule in our DFT code, with a search for lower electronic states, 2 runs (3 to 14 atoms): 21 to 36 s each on 8 vCPUs (AMD EPYC).", "search for a layer's weakest molecule with the learned potential PET-MAD and D3(BJ) (198 atoms): 91 s on 16 vCPUs (AMD EPYC).", "rev-vdW-DF2 single point in our DFT code, with a search for lower electronic states, 8 runs (120 to 197 atoms): 82 to 123 s each on 16 vCPUs (AMD EPYC, Intel Xeon).", "optB88-vdW single point in our DFT code, with a search for lower electronic states, 8 runs (120 to 197 atoms): 64 to 120 s each on 16 vCPUs (AMD EPYC).", "HSE06-D3(BJ) single point in our DFT code, with a search for lower electronic states, 8 runs (120 to 197 atoms): 25 to 28 s each on one H100.", "rev-vdW-DF2 single point of a molecule in our DFT code, with a search for lower electronic states, 2 runs (3 to 14 atoms): 16 to 19 s each on 8 vCPUs (AMD EPYC).", "optB88-vdW single point of a molecule in our DFT code, with a search for lower electronic states, 2 runs (3 to 14 atoms): 14 to 20 s each on 8 vCPUs (AMD EPYC).", "HSE06-D3(BJ) single point of a molecule in our DFT code, with a search for lower electronic states, 2 runs (3 to 14 atoms): 17 to 27 s each on 8 vCPUs (AMD EPYC)."]}